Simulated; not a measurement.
{"formula": "Lu5In3", "space_group": "P6_3/mcm", "property": "relaxed structure and ground state", "method": {"name": "vdW-DF3-opt2", "program": "VASP 6.6.1", "in_general": "The crystal is relaxed with density functional theory in VASP, a plane-wave PAW code, using vdW-DF3-opt2, a nonlocal van der Waals functional, with spin. DFT starts from a learned potential's guess (PET-MAD or PET-OMat) where that lies near the starting structure, and from the starting structure too where the guess goes far. A few collinear magnetic orders are tried wherever a moment survives, and the relaxation keeps the starting symmetry unless such an order lowers it. All this is at 0 K, for perfectly ordered crystals, without zero-point energy, spin–orbit coupling or a Hubbard U. VASP gives the energies, forces and stresses, and our own optimiser moves the atoms and the cell, with the stress corrected for the finite cutoff."}, "values": {"volume_Å3_per_atom": 26.35, "density_g_per_cm3": 9.61, "formation_energy_eV_per_atom": -0.338, "band_gap_eV": 0.0, "magnetic_order": "none"}, "structure": {"cell": {"a": 8.791, "c": 6.298}, "sites": [["Lu", "4d", "1/3", "2/3", 0], ["Lu", "6g", 0.2338, 0, 0.25], ["In", "6g", 0.5986, 0, 0.25]], "relaxed_in": "vdW-DF3-opt2", "starting_structure": "a calculated one from the Materials Project", "before_relaxation": {"space_group": "P6_3/mcm", "cell": {"a": 8.863, "c": 6.501}, "sites": [["Lu", "4d", "1/3", "2/3", 0], ["Lu", "6g", 0.2491, 0, 0.25], ["In", "6g", 0.6073, 0, 0.25]]}}, "notes_on_the_results": {"notes": ["Relaxed Lu₅In₃: space group P6_3/mcm, 16 atoms in the primitive cell, 26.35 Å³ per atom, 9.61 g/cm³", "Neighbours: Lu1 has 6 In at 3.11 Å and 8 Lu (2 at 3.15 and 6 at 3.79 Å). Lu2 has 5 In (2 at 3.07, 1 at 3.21 and 2 at 3.48 Å) and 10 Lu (2 at 3.56, 4 at 3.76 and 4 at 3.79 Å). In has 9 Lu at 3.07 to 3.48 Å and 2 In at 3.59 Å.", "Formation energy: −0.338 eV per atom, from hcp Lu (space group P6_3/mmc) and tetragonal In (space group I4/mmm).", "Magnetism: no moments. No lower state came from starting with parallel or opposed spins.", "Band gap (vdW-DF3-opt2): none, so it is a metal. The density of states at the Fermi level, averaged over about 0.1 eV, is 1.17 per eV per atom."]}, "run_times": {"this_calculation": ["VASP, vdW-DF3-opt2 single point, 11 runs: from 1.7 min (16 atoms, 12 k-points, spin-polarised, light settings) to 2.2 h (32 atoms, 48 k-points, spin-polarised, light settings) on 32 vCPUs, summing to 2.8 h.", "The learned potential PET-OMat, finite-difference Hessian to precondition DFT's relaxation (16 atoms): 9 s on 4 vCPUs (AMD EPYC).", "VASP, vdW-DF3-opt2 relaxation (16 atoms, 80 k-points, 4 steps): 11 min on 32 vCPUs (AMD EPYC).", "VASP, vdW-DF3-opt2 single point with band energies (16 atoms, 175 k-points, bands at 47 k-points): 98 min on 32 vCPUs (AMD EPYC).", "Together these used 149 vCPU-hours."]}}